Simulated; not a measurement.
{"formula": "Sc3AlO6", "space_group": "Cmc2_1", "property": "large polarons", "method": {"name": "r²SCAN, by Fröhlich's model and Feynman's solution of it, from the band masses, the Born charges and the vibrations at Γ", "program": "dft", "known_error": "In our tests on six simple semiconductors and halides, the electrons' coupling lay within 20% of the value that follows from measurements in five (listed by Devreese, arXiv:cond-mat/0004497) and was half of it in CuCl (whose measured phonon we took from memory), and holes, edges of d or f bands and compounds of Pb, Bi or Po weren't tested."}, "notes": ["Masses are in electron masses, at the polar phonons' energy from each band edge, and α is the Fröhlich coupling. The model leaves out short-range forces, which can trap a carrier whatever its α.", "Here k is in the reciprocal vectors of the cell that is given.", "The remaining notes are on the crystal's structure and ground state.", "The gap in r²SCAN is typically 20 to 30% too narrow, by our tests."], "caution": "The crystal's structure or ground state is in some doubt; see the notes after the results.", "structure": {"cell": {"a": 8.264, "b": 10.385, "c": 5.065}, "sites": [["Sc", "4a", 0, 0.1003, 0], ["Sc", "8b", 0.192, 0.3962, 0.0557], ["Al", "4a", 0, 0.3023, 0.585], ["O", "4a", 0, 0.2861, 0.2408], ["O", "4a", 0, 0.4574, 0.7288], ["O", "8b", 0.1595, 0.2305, 0.7631], ["O", "8b", 0.1618, 0.0227, 0.2779]], "relaxed_in": "r²SCAN", "starting_structure": "a calculated one from the Alexandria database"}, "values": {"electron_frohlich_coupling": null, "electron_polaron_binding_meV": null, "electron_polaron_mass_m_e": null, "hole_frohlich_coupling": 4.78, "hole_polaron_binding_meV": 410, "hole_polaron_mass_m_e": null, "mean_longitudinal_polar_phonon_meV": 80}, "ground_state": {"method": "r²SCAN", "program": "dft", "energy_above_hull_meV_per_atom": 73, "magnetic_order": "none"}, "notes_on_the_results": {"notes": ["ε∞ is 4.18 and ε₀ is 16.4, and 1/ε∞ − 1/ε₀, as a mean over directions, is 0.178. The longitudinal polar modes that screen most lie between 61 and 103 meV.", "Electrons, at the zone-boundary point k = (0, 1, 0): the conductivity mass is 2.9, and α uses ⟨√m⟩² = 4.2. Summed over the polar modes, α is 4.83, and with a mean phonon of 80 meV the length √(ħ/2mω) is 3.4 Å. The polaron is bound by 414 meV, and its mass is 29. With the band's anisotropy, the coupling adds to the polaron's mass, to first order, as α = 7.74 would in a round band. By direction and band, the masses run from about 0.96 to 67 or more, so one mass stands for them only roughly. The polaron's mass is unsure, since at so strong a coupling it rises steeply with any error in α, and the carrier may trap itself. Many carriers would lie further from the edge than the band was followed, so the conductivity mass and the polaron's mass are rough. None of these numbers for the electrons counts as a value, since in r²SCAN another valley at a point near k = (0, 0, 0.41), or a flat stretch of the band, lies within 0.05 eV of their edge, and the model leaves that out.", "Holes, at a point near k = (0.17, 1, 0): the conductivity mass is 2.5, and α uses ⟨√m⟩² = 4.1. Summed over the polar modes, α is 4.78, and with a mean phonon of 80 meV the length √(ħ/2mω) is 3.4 Å. The polaron is bound by 410 meV, and its mass is 16. With the band's anisotropy, the coupling adds to the polaron's mass, to first order, as α = 7.26 would in a round band. By direction and band, the masses run from about 0.86 to 18 or more, so one mass stands for them only roughly. The polaron's mass counts as no value, since at so strong a coupling it rises steeply with any error in α, and the carrier may trap itself. Many carriers would lie further from the edge than the band was followed, so the conductivity mass and the polaron's mass are rough.", "Each band within 0.12 eV of an edge is calculated out to 0.4 Å⁻¹ from it, and interpolated smoothly between the calculated directions. The conductivity mass is from the carriers' mean squared speed in those bands, by Boltzmann's weights. Their kT is set to two fifths of the phonons' energy, so that a parabolic band's current would be carried at that energy.", "For the coupling and the range of masses, a band is taken as a parabola in each direction, which understates α and the polaron's mass where it flattens further out. Where it doesn't reach the phonons' energy, the parabola is fitted where it comes nearest to that, and is rough. In the coupling, a split-off band counts by its Boltzmann factor at 300 K, or is left out if it's over 0.04 eV away and flat in some direction. A polaron's mass is the conductivity mass times the factor that Feynman's whole solution gives for the ellipsoid that best fits its band.", "The remaining notes are on the crystal's structure and ground state.", "The crystal lies 73 meV per atom above another structure of this formula, one from Alexandria in space group R-3."]}, "run_times": {"this_property": ["r²SCAN DFPT Γ-point phonons, permittivity and Born charges with their ground state (20 atoms, 48 k-points, further k-points of its own for the field's response): 32 s on 16 vCPUs (AMD EPYC).", "r²SCAN single point with band energies, 2 runs (20 atoms, 48 k-points): 9 s (bands at 56 k-points) and 30 s (bands at 99 k-points) on 16 vCPUs.", "r²SCAN single point with band energies, 3 runs (20 atoms, 48 k-points): from 11 s to 31 s (both of those: bands at 7 k-points) on 4 vCPUs (Intel Xeon), summing to 53 s.", "Together these used 22 vCPU-minutes."]}}